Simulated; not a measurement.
{"formula": "ZrF4", "space_group": "P2_1/c", "property": "spin–orbit splittings at the band edges", "method": {"name": "r²SCAN with spin–orbit coupling", "program": "dft", "known_error": "In our tests on 11 semiconductors with no atom heavier than tellurium, r²SCAN's split-off energies were typically 5% under the measured ones (in Carrier and Wei, arXiv:cond-mat/0403409), while its gaps are usually too narrow, and its spin splittings have had only one test against measurement (Sakano et al., arXiv:1205.3005)."}, "notes": ["The bands, and so the gap, were made self-consistent with spin–orbit coupling, with no atom moved.", "The crystal has an inversion, which with time reversal keeps every level twofold, so no band's spins are split.", "Coordinates of k are in the reciprocal axes of the conventional cell.", "The remaining notes are on the crystal's structure and ground state.", "The measured crystal that matches it was made under high pressure, and may be only metastable at normal pressure.", "The gap of a halide in r²SCAN is typically 25 to 35% too narrow, by our tests."], "structure": {"cell": {"a": 5.589, "b": 5.602, "c": 7.981, "beta": 105.93}, "sites": [["Zr", "4e", 0.2117, 0.1667, 0.1698], ["F", "4e", 0.0052, 0.0398, 0.7086], ["F", "4e", 0.1413, 0.6579, 0.5214], ["F", "4e", 0.3132, 0.2407, 0.4522], ["F", "4e", 0.4826, 0.0422, 0.7348]], "relaxed_in": "r²SCAN", "starting_structure": "a measured one from the Crystallography Open Database"}, "values": {"r²SCAN_gap_without_the_coupling_eV": 6.31, "r²SCAN_gap_with_the_coupling_eV": 6.3, "valence_top_at": "zone-boundary point k = (0, 0.5, 0.5)", "conduction_bottom_at": "Γ", "valence_spin_splitting_meV": 0, "valence_spin_splitting_coefficient_α_eV_Å": 0, "conduction_spin_splitting_meV": 0, "conduction_spin_splitting_coefficient_α_eV_Å": 0}, "ground_state": {"method": "r²SCAN", "program": "dft", "energy_above_hull_meV_per_atom": 0, "magnetic_order": "none"}, "notes_on_the_results": {"notes": ["Without the coupling, neither edge is a threefold level that lies clear of the other bands, so no split-off energy is given."]}, "run_times": {"this_property": ["r²SCAN+SOC single point with band energies (20 atoms, 40 k-points, with a search for the band edges): 11 min on 16 vCPUs (AMD EPYC)."]}}